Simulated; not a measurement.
{"property": "binding energies and charge levels of a defect pair", "host": "monoclinic ZrO₂", "formula": "ZrO2", "space_group": "P2_1/c", "defect": "Cl on a site of O next to F on a site of O", "symbol": "Cl_O–F_O", "method": "The defects' values and the gaps are calculated by DFT, and not measured. The main ones are the hybrid HSE06's, with PBE0's and r²SCAN's beside them where those were obtained. The program is the DFT code, a plane-wave PAW code, at 420 eV, with one mean-value k-point in each supercell. In every functional the cell is held at r²SCAN's lattice, and the host's sites and the distances between them are r²SCAN's. At each charge r²SCAN relaxed many starts in the small cell (sites, bonds made or broken, spins and random moves), and the best of those in the main cell. HSE06 then relaxed the best few at the charges that might be stable, with further starts where a carrier might settle on one atom. PBE0, whose gap is wider, relaxed HSE06's lowest states again. Charged cells have Kumagai and Oba's correction (Phys. Rev. B 89, 195205), by our own code, with the static permittivity. Band edges are the perfect crystal's in the same functional, a hybrid's from a coarse mesh plus r²SCAN's change to a fine one, and they aren't shifted to the measured gap. As a check of the size, r²SCAN's lowest structures were relaxed again in the large cell. There is no spin–orbit coupling, dispersion term or vibrational energy. Each run's spin is collinear and fixed. Open shells with no net spin were tried only on dangling bonds in a covalent crystal, or where some moments had turned over by themselves. Holes on separate anions were mostly tried only with parallel spins, so their net spin is undecided.", "known_error": "Against 60 measured levels of pairs, most of them in Si and none a deep one in an oxide, this method's HSE06 missed by 0.09 eV on average and by at most 0.42, so close levels or spins may be in the wrong order, and 14 of the 60 came out metastable or at or beyond a band's edge. Against 18 measured binding energies HSE06 missed by 0.21 eV on average and by at most 0.74, nearly always binding too strongly. Other functionals' values weren't checked against measurements. Levels in wide-gap oxides and nitrides are probably less sure, since they move with the share of exact exchange. The large cell moved about 95% of r²SCAN's levels and bindings by 0.09 eV or less, though it tends to move a layered host's further. Searching 61 defects again, with three times the random moves, found a lower state in HSE06 for 5 of them, by 0.2 to 0.5 eV, and at 7 of 183 stable charges.", "definitions": "The two parts are nearest neighbours of their kinds of site, and an interstitial lies beside its partner or on an atom beside it. A binding energy is the separate parts' energy less the pair's, so it's positive where they attract. At a fixed charge the parts share it in the cheapest way that their counted states allow, which may leave a hole (h⁺) or an electron (e⁻) to the crystal. At a given Fermi level each has its own stable charge, and electrons come and go at that level. A neutral defect is the lowest of its neutral state and its charged ones with their carriers given to the crystal, at the band's edge or self-trapped. Each charge has the lowest sites, shape and spin that were found for it, so a level may join states on unlike sites. Levels are thermodynamic. Stable charges, structures and unlabelled values are HSE06's. A level at or just beyond an edge is of a localised state, and may lie inside the real gap, above all where HSE06's is too narrow. Another functional's values are for the same charges, from its own valence band, and may lie outside its own gap. They're left out where no such state was obtained in it, or its lowest isn't counted. A state isn't counted if a carrier has over 30% of its weight spread on the far half of the atoms, so shallow, hydrogen-like levels are missing, and such a donor or acceptor shows as charged across the gap. Nor is one in which the host breaks down at an extreme charge, by joining its anions with more holes than the parts bring or by further atoms leaving their sites, though most that have a milder charge's shape do count, as do most pairs with v_O at +2. Such states weren't searched in full. A state's energy is its cell's less the perfect cell's, with its electrons exchanged at the valence band's top and no reservoir for its atoms. Its nearest atoms are in Å from its middle. An atom's moment is the spin in its share of the cell, which can be a neighbour's dangling bond's. A small v is a vacancy.", "notes_with_values_in_HSE06_unless_they_name_another_method": ["Some of these results are doubtful; see the notes after them."], "band_gap_eV": {"HSE06": 5.21, "PBE0": 5.97, "r2SCAN": 4.16}, "binding_energies": {"at_fixed_charge": [{"reaction": "Cl_O(+3) + F_O(+1) → Cl_O–F_O(+4)", "doubt": "Undecided, since in HSE06 it would move by -0.5 eV with the rearranged states that aren't counted.", "binding_eV": {"HSE06": -0.44, "PBE0": -0.43, "r2SCAN": -0.44, "r2SCAN_in_the_large_cell": -0.44}}, {"reaction": "Cl_O(+1) + F_O(+1) → Cl_O–F_O(+2)", "binding_eV": {"HSE06": 0.03, "PBE0": 0.03, "r2SCAN": 0.04, "r2SCAN_in_the_large_cell": 0.05}}, {"reaction": "Cl_O(0) + F_O(+1) → Cl_O–F_O(+1)", "binding_eV": {"HSE06": 0.19, "PBE0": 0.19, "r2SCAN": 0.18, "r2SCAN_in_the_large_cell": 0.2}}, {"reaction": "Cl_O(0) + F_O(0) → Cl_O–F_O(0)", "binding_eV": {"HSE06": 0.37, "PBE0": 0.37}}, {"reaction": "Cl_O(-1) + F_O(0) + e⁻ → Cl_O–F_O(-2)", "binding_eV": {"HSE06": 0.37}}], "by_fermi_level_in_HSE06": [{"fermi_level": "the host's own trapped hole's", "reaction": "Cl_O(+3) + F_O(+1) → Cl_O–F_O(+4)", "doubt": "Undecided, since in HSE06 it would move by -0.5 eV with the rearranged states that aren't counted.", "binding_eV": {"HSE06": -0.44}}, {"fermi_level": "mid-gap", "reaction": "Cl_O(+1) + F_O(+1) → Cl_O–F_O(+2)", "binding_eV": {"HSE06": 0.03}}, {"fermi_level": "the conduction band's bottom", "reaction": "Cl_O(-1) + F_O(0) + e⁻ → Cl_O–F_O(-2)", "binding_eV": {"HSE06": 0.37}}], "between_neutral_defects_in_HSE06": {"binding_eV": {"HSE06": 0.37}, "with_their_carriers_in_the_crystal": []}}, "stable_charges_in_HSE06": [4, 2, 1, 0, -2], "charge_transition_levels": [{"transition": "(+4/+2)", "above_valence_band_eV": {"HSE06": 0.32, "PBE0": 0.7, "r2SCAN": -0.42, "r2SCAN_in_the_large_cell": -0.42}, "below_conduction_band_in_HSE06_eV": 4.89}, {"transition": "(+2/+1)", "above_valence_band_eV": {"HSE06": 4.7, "PBE0": 5.1, "r2SCAN": 3.91, "r2SCAN_in_the_large_cell": 3.89}, "below_conduction_band_in_HSE06_eV": 0.51}, {"transition": "(+1/0)", "above_valence_band_eV": {"HSE06": 4.89, "PBE0": 5.3, "r2SCAN": 4.05, "r2SCAN_in_the_large_cell": 4.08}, "below_conduction_band_in_HSE06_eV": 0.32}, {"transition": "(0/-2)", "above_valence_band_eV": {"HSE06": 5.15, "PBE0": 5.56}, "below_conduction_band_in_HSE06_eV": 0.05}], "levels_of_metastable_charges_between": [{"transition": "(+4/+3)", "above_valence_band_eV": {"HSE06": 0.41, "r2SCAN": -0.47}, "below_conduction_band_in_HSE06_eV": 4.8}, {"transition": "(+3/+2)", "above_valence_band_eV": {"HSE06": 0.22, "r2SCAN": -0.37}, "below_conduction_band_in_HSE06_eV": 4.99}, {"transition": "(0/-1)", "above_valence_band_eV": {"HSE06": 5.17, "PBE0": 5.58}, "below_conduction_band_in_HSE06_eV": 0.04}, {"transition": "(-1/-2)", "above_valence_band_eV": {"HSE06": 5.14, "PBE0": 5.54}, "below_conduction_band_in_HSE06_eV": 0.07}], "parts_alone": {"Cl_O": {"stable_charges_in_HSE06": [3, 1, 0, -1], "charge_transition_levels": [{"transition": "(+3/+1)", "above_valence_band_eV": {"HSE06": 0.55, "PBE0": 0.93, "r2SCAN": -0.18, "r2SCAN_in_the_large_cell": -0.17}, "below_conduction_band_in_HSE06_eV": 4.65}, {"transition": "(+1/0)", "above_valence_band_eV": {"HSE06": 4.86, "PBE0": 5.26, "r2SCAN": 4.05, "r2SCAN_in_the_large_cell": 4.04}, "below_conduction_band_in_HSE06_eV": 0.35}, {"transition": "(0/-1)", "above_valence_band_eV": {"HSE06": 5.1, "PBE0": 5.52, "r2SCAN": 4.22, "r2SCAN_in_the_large_cell": 4.22}, "below_conduction_band_in_HSE06_eV": 0.11}], "levels_of_metastable_charges_between": [{"transition": "(+3/+2)", "above_valence_band_eV": {"HSE06": 0.73, "PBE0": 1.1, "r2SCAN": -0.15, "r2SCAN_in_the_large_cell": -0.14}, "below_conduction_band_in_HSE06_eV": 4.48}, {"transition": "(+2/+1)", "above_valence_band_eV": {"HSE06": 0.37, "PBE0": 0.75, "r2SCAN": -0.22, "r2SCAN_in_the_large_cell": -0.21}, "below_conduction_band_in_HSE06_eV": 4.83}]}, "F_O": {"stable_charges_in_HSE06": [1, 0], "charge_transition_levels": [{"transition": "(+1/0)", "above_valence_band_eV": {"HSE06": 5.07, "PBE0": 5.48}, "below_conduction_band_in_HSE06_eV": 0.14}]}}, "states": [{"method": "HSE06", "charge": 4, "stable_for_fermi_levels_eV": [0.0, 0.32], "net_spin_μB": 0, "structure": "One F lies on a 3-fold site of O, with 3 Zr at 2.19 to 2.41 Å and 4 O at 2.53 to 2.78 Å. One Cl lies between the sites, with 2 O at 1.70 to 2.18 Å and 3 Zr at 2.49 to 2.95 Å. A 3-fold site of O is empty, 2.64 Å from the F and 1.60 Å from the Cl. Those two atoms are 4.20 Å apart.", "energy_eV": {"HSE06": -759.784}, "of_which_Kumagai_Oba_correction_eV": 1.518, "nearest_atoms": ["F -0.32 -0.86 2.08", "Cl 0.18 0.88 -1.70", "O -0.29 2.45 -1.29", "O 0.57 -0.88 -2.93", "Zr -2.15 -2.05 1.97", "Zr 0.98 0.84 1.60", "O 2.13 -0.48 0.46", "Zr 1.45 -1.74 -1.18", "O -0.85 1.57 1.11", "Zr 0.49 -1.58 4.23", "Zr -2.02 1.05 -0.57", "O 1.92 -0.39 3.16", "O 0.09 1.88 -4.11", "O -1.25 -2.61 3.80", "Zr 1.81 0.69 -3.80", "O -0.43 -2.50 -1.28", "O 2.48 2.20 -2.34", "O -0.85 -3.46 1.25", "O -2.74 -0.49 0.60", "O -2.37 -0.42 -2.03", "O -0.72 -0.06 4.85", "O 1.97 2.22 0.32", "O 1.53 -3.08 2.94"], "next_state_found": {"method": "HSE06", "higher_by_eV": {"HSE06": 0.16}, "net_spin_μB": 0, "structure": "One Cl lies between the sites, with 1 O at 1.63 Å and 3 Zr at 2.51 to 2.97 Å. One F lies on a 3-fold site of O, with 3 Zr at 2.16 to 2.36 Å, 4 O at 2.49 to 2.66 Å and 1 Cl at 2.56 Å. A 3-fold site of O is empty, 1.42 Å from the Cl and 2.99 Å from the F. Those two atoms are 2.56 Å apart."}}, {"method": "HSE06", "charge": 3, "stable_for_fermi_levels_eV": null, "net_spin_μB": 1, "structure": "One Cl lies 0.97 Å from a 3-fold site of O, with 7 O at 2.40 to 2.96 Å, 4 Zr at 2.48 to 2.95 Å and 1 F at 2.58 Å. One F lies 0.30 Å from a 3-fold site of O, with 3 Zr at 2.21 to 2.33 Å, 5 O at 2.48 to 2.76 Å and 1 Cl at 2.58 Å. Those two atoms are 2.58 Å apart. Its largest moments, in μB, are 0.74 on O and 0.15 on Cl.", "energy_eV": {"HSE06": -759.373}, "of_which_Kumagai_Oba_correction_eV": 0.905}, {"method": "HSE06", "charge": 2, "stable_for_fermi_levels_eV": [0.32, 4.7], "net_spin_μB": 0, "structure": "One Cl lies 0.71 Å from a 3-fold site of O, with 3 Zr at 2.44 to 2.69 Å, 8 O at 2.63 to 3.08 Å and 1 F at 2.70 Å. One F lies 0.35 Å from a 3-fold site of O, with 3 Zr at 2.16 to 2.43 Å, 4 O at 2.54 to 2.63 Å and 1 Cl at 2.70 Å. Those two atoms are 2.70 Å apart.", "energy_eV": {"HSE06": -759.151}, "of_which_Kumagai_Oba_correction_eV": 0.441, "nearest_atoms": ["Cl -0.17 -0.69 1.15", "F 0.17 0.69 -1.15", "Zr -1.77 1.64 -1.20", "Zr 1.31 -1.11 -1.65", "Zr 1.01 1.44 1.00", "Zr -2.40 -1.61 1.45", "O 2.35 0.08 0.00", "O -0.86 2.18 0.70", "O 0.51 -0.40 -3.51", "O -0.52 3.12 -1.88", "O -1.08 -3.13 0.80", "O 1.87 0.15 2.68", "Zr 0.41 -1.10 3.74", "O 1.48 -2.61 2.47", "O -1.38 -2.11 3.31", "O 1.95 2.76 -0.22", "O -0.49 -2.06 -1.81", "O -2.34 0.12 -2.56", "O -2.81 -0.02 0.05"], "next_state_found": {"method": "HSE06", "higher_by_eV": {"HSE06": 0.07}, "net_spin_μB": 0, "structure": "One Cl lies 0.73 Å from a 3-fold site of O, with 3 Zr at 2.44 to 2.65 Å, 1 F at 2.60 Å and 8 O at 2.68 to 3.08 Å. One F lies 0.30 Å from a 3-fold site of O, with 3 Zr at 2.21 to 2.32 Å, 5 O at 2.48 to 2.77 Å and 1 Cl at 2.60 Å. Those two atoms are 2.60 Å apart."}}, {"method": "HSE06", "charge": 1, "stable_for_fermi_levels_eV": [4.7, 4.89], "net_spin_μB": 1, "structure": "One Cl lies 0.71 Å from a 3-fold site of O, with 3 Zr at 2.44 to 2.64 Å, 1 F at 2.61 Å and 8 O at 2.69 to 3.07 Å. One F lies on a 3-fold site of O, with 3 Zr at 2.17 to 2.30 Å, 5 O at 2.51 to 2.76 Å and 1 Cl at 2.61 Å. Those two atoms are 2.61 Å apart. Its largest moments, in μB, are 0.47 on Zr.", "energy_eV": {"HSE06": -754.45}, "of_which_Kumagai_Oba_correction_eV": 0.157, "nearest_atoms": ["Cl 0.42 -1.22 0.18", "F -0.42 1.22 -0.18", "Zr 1.53 2.16 0.04", "Zr -1.08 1.69 -2.25", "Zr -1.86 -0.42 0.54", "Zr 1.58 -3.38 -0.09", "O 0.68 2.71 -1.86", "O -2.65 0.57 -1.23", "Zr 1.01 -0.90 2.73", "O 0.28 3.61 0.74", "O 2.47 -2.13 1.66", "O 0.80 -2.68 -2.06", "O -0.78 0.15 2.29", "O -2.14 3.22 -0.99", "O 2.11 0.65 1.46", "O 0.11 0.11 -2.82", "O -2.23 -2.00 -0.96", "O 3.04 -2.05 -0.98"], "next_state_found": {"method": "HSE06", "higher_by_eV": {"HSE06": 0.04}, "net_spin_μB": 1, "structure": "One Cl lies 0.72 Å from a 3-fold site of O, with 3 Zr at 2.44 to 2.69 Å, 8 O at 2.63 to 3.10 Å and 1 F at 2.70 Å. One F lies 0.35 Å from a 3-fold site of O, with 3 Zr at 2.16 to 2.43 Å, 4 O at 2.54 to 2.62 Å and 1 Cl at 2.70 Å. Those two atoms are 2.70 Å apart. Its largest moments, in μB, are 0.40 on Zr."}}, {"method": "HSE06", "charge": 0, "stable_for_fermi_levels_eV": [4.89, 5.15], "net_spin_μB": 0, "structure": "One Cl lies 0.67 Å from a 3-fold site of O, with 3 Zr at 2.47 to 2.62 Å, 1 F at 2.60 Å and 8 O at 2.71 to 3.13 Å. One F lies on a 3-fold site of O, with 3 Zr at 2.15 to 2.36 Å, 5 O at 2.49 to 2.76 Å and 1 Cl at 2.60 Å. Those two atoms are 2.60 Å apart.", "energy_eV": {"HSE06": -749.564}, "of_which_Kumagai_Oba_correction_eV": 0, "nearest_atoms": ["Cl 0.38 -1.23 0.19", "F -0.38 1.23 -0.19", "Zr 1.54 2.17 0.03", "Zr -1.06 1.69 -2.24", "Zr -1.91 -0.38 0.60", "Zr 1.60 -3.36 -0.09", "O 0.71 2.72 -1.87", "O -2.64 0.57 -1.24", "Zr 1.01 -0.89 2.72", "O 0.30 3.63 0.73", "O 2.48 -2.12 1.65", "O 0.82 -2.66 -2.06", "O -0.78 0.17 2.30", "O -2.10 3.24 -0.99", "O 2.12 0.66 1.45", "O 0.13 0.11 -2.83", "O -2.21 -2.00 -0.99"], "next_state_found": {"method": "HSE06", "higher_by_eV": {"HSE06": 0.09}, "net_spin_μB": 0, "structure": "One F lies 0.48 Å from a 3-fold site of O, with 3 Zr at 2.16 to 2.35 Å, 4 O at 2.54 to 2.65 Å and 1 Cl at 2.62 Å. One Cl lies 0.96 Å from a 3-fold site of O, with 4 Zr at 2.42 to 2.92 Å, 7 O at 2.60 to 3.00 Å and 1 F at 2.62 Å. Those two atoms are 2.62 Å apart."}}, {"method": "HSE06", "charge": -1, "stable_for_fermi_levels_eV": null, "net_spin_μB": 1, "structure": "One F lies 0.43 Å from a 3-fold site of O, with 3 Zr at 2.16 to 2.35 Å, 4 O at 2.53 to 2.67 Å and 1 Cl at 2.64 Å. One Cl lies 0.82 Å from a 3-fold site of O, with 4 Zr at 2.41 to 3.04 Å, 1 F at 2.64 Å and 6 O at 2.64 to 2.96 Å. Those two atoms are 2.64 Å apart. Its largest moments, in μB, are 0.33 on Zr.", "energy_eV": {"HSE06": -744.395}, "of_which_Kumagai_Oba_correction_eV": -0.044}, {"method": "HSE06", "charge": -2, "stable_for_fermi_levels_eV": [5.15, 5.21], "net_spin_μB": 0, "structure": "One F lies 0.35 Å from a 3-fold site of O, with 3 Zr at 2.17 to 2.51 Å, 4 O at 2.58 to 2.64 Å and 1 Cl at 2.70 Å. One Cl lies 0.65 Å from a 3-fold site of O, with 3 Zr at 2.46 to 2.68 Å, 7 O at 2.65 to 3.05 Å and 1 F at 2.70 Å. Those two atoms are 2.70 Å apart.", "energy_eV": {"HSE06": -739.26}, "of_which_Kumagai_Oba_correction_eV": 0.021, "nearest_atoms": ["F 0.22 0.67 -1.15", "Cl -0.22 -0.67 1.15", "Zr -1.72 1.64 -1.19", "Zr 1.35 -1.12 -1.66", "Zr -2.41 -1.73 1.52", "Zr 1.13 1.39 1.06", "O 2.45 0.02 -0.03", "O 0.54 -0.41 -3.53", "O -0.83 2.27 0.65", "O -0.48 3.10 -1.92", "O -0.95 -3.17 0.72", "Zr 0.40 -1.13 3.72", "O 1.86 0.05 2.69", "O -1.38 -2.15 3.31", "O 1.98 2.74 -0.26", "O -0.46 -2.06 -1.85", "O 1.50 -2.64 2.44", "O -2.81 0.00 0.00", "O -2.29 0.11 -2.59"], "next_state_found": {"method": "HSE06", "higher_by_eV": {"HSE06": 0.23}, "net_spin_μB": 0, "structure": "One F lies between the sites, with 3 Zr at 2.25 to 2.47 Å, 7 O at 2.39 to 2.89 Å and 1 Cl at 2.54 Å. One Cl lies between the sites, with 4 Zr at 2.50 to 2.63 Å, 1 F at 2.54 Å and 7 O at 2.54 to 3.17 Å. A 3-fold site of O is empty, 1.28 Å from the F and 1.31 Å from the Cl. A 3-fold site of O is empty, 4.05 Å from the F and 1.90 Å from the Cl. The two empty sites are 2.80 Å apart. Those two atoms are 2.54 Å apart."}}, {"method": "HSE06", "charge": -3, "stable_for_fermi_levels_eV": null, "net_spin_μB": 1, "structure": "One F lies between the sites, with 3 Zr at 2.24 to 2.46 Å, 7 O at 2.39 to 2.90 Å and 1 Cl at 2.54 Å. One Cl lies between the sites, with 4 Zr at 2.47 to 2.64 Å, 1 F at 2.54 Å and 7 O at 2.55 to 3.18 Å. A 3-fold site of O is empty, 1.29 Å from the F and 1.30 Å from the Cl. A 3-fold site of O is empty, 4.06 Å from the F and 1.90 Å from the Cl. The two empty sites are 2.80 Å apart. Those two atoms are 2.54 Å apart. Of the host's other atoms, these have drawn together: Zr–Zr from 3.44 to 2.89 Å. Its largest moments, in μB, are 0.37 on Zr, 0.19 on Zr and 0.12 on Zr.", "energy_eV": {"HSE06": -733.734}, "of_which_Kumagai_Oba_correction_eV": 0.341}, {"method": "HSE06", "charge": -4, "stable_for_fermi_levels_eV": null, "net_spin_μB": 0, "structure": "One F lies between the sites, with 3 Zr at 2.24 to 2.48 Å, 6 O at 2.39 to 2.88 Å and 1 Cl at 2.54 Å. One Cl lies between the sites, with 4 Zr at 2.45 to 2.63 Å, 1 F at 2.54 Å and 6 O at 2.54 to 3.06 Å. A 3-fold site of O is empty, 1.30 Å from the F and 1.29 Å from the Cl. A 3-fold site of O is empty, 4.07 Å from the F and 1.89 Å from the Cl. The two empty sites are 2.80 Å apart. Those two atoms are 2.54 Å apart. Of the host's other atoms, these have drawn together: Zr–Zr from 3.44 to 2.84 Å.", "energy_eV": {"HSE06": -728.113}, "of_which_Kumagai_Oba_correction_eV": 0.703}, {"method": "HSE06", "charge": -5, "stable_for_fermi_levels_eV": null, "net_spin_μB": 1, "structure": "One Cl lies on a 3-fold site of O, with 3 Zr at 2.46 to 2.54 Å, 8 O at 2.75 to 3.11 Å and 1 F at 2.76 Å. One F lies on a 3-fold site of O, with 3 Zr at 2.10 to 2.78 Å and 3 O at 2.69 to 2.72 Å. Those two atoms are 2.76 Å apart. Of the host's other atoms, these have drawn together: Zr–Zr from 3.57 to 2.91 Å. Its largest moments, in μB, are 0.44 on Zr.", "energy_eV": {"HSE06": -722.467}, "of_which_Kumagai_Oba_correction_eV": 1.167}, {"method": "HSE06", "charge": -6, "stable_for_fermi_levels_eV": null, "net_spin_μB": 0, "structure": "One Cl lies on a 3-fold site of O, with 3 Zr at 2.46 to 2.53 Å, 8 O at 2.76 to 3.10 Å and 1 F at 2.77 Å. One F lies on a 3-fold site of O, with 2 Zr at 2.10 to 2.27 Å and 4 O at 2.69 to 2.72 Å. Those two atoms are 2.77 Å apart. Of the host's other atoms, these have drawn together: Zr–Zr from 3.57 to 2.91 Å.", "energy_eV": {"HSE06": -716.703}, "of_which_Kumagai_Oba_correction_eV": 1.813}], "search": {"charges_tried": [-6, -5, -4, -3, -2, -1, 0, 1, 2, 3, 4, 5, 6, 7, 8], "r2SCAN_relaxations_in_the_small_cell": 1109, "r2SCAN_relaxations_in_the_main_cell": 107, "HSE06_relaxations": 43}, "host_crystal": {"lattice": "relaxed in r²SCAN", "primitive_cell_Å": ["5.1540 0.0000 -0.0098", "0.0000 5.2256 0.0000", "-0.8618 0.0000 5.2606"], "atoms_Å": ["Zr 0.9036 0.2201 1.5249", "Zr 3.3885 5.0055 3.7259", "Zr 3.8195 2.8328 1.0956", "Zr 0.4727 2.3927 4.1552", "O -0.1904 3.8812 2.7459", "O 4.4826 1.3444 2.5049", "O 4.0516 1.2684 5.1352", "O 0.2405 3.9572 0.1156", "O 1.6574 0.8734 3.4432", "O 2.6348 4.3522 1.8076", "O 2.2039 3.4861 4.4379", "O 2.0883 1.7394 0.8129"], "static_permittivity_in_r2SCAN_xx_yy_zz": [22.5, 21.0, 16.8], "supercells": {"small": {"atoms": 72, "nearest_image_Å": 9.6}, "main": {"atoms": 144, "nearest_image_Å": 12.5, "matrix": [[-1, -2, -1], [1, -2, 1], [-2, 1, 1]], "k_point": [0.23, -0.23, 0.208]}, "large": {"atoms": 288, "nearest_image_Å": 16}}}, "notes_on_the_results": {"notes_with_values_in_HSE06_unless_they_name_another_method": ["Cl_O(+3) has a state in which atoms of the host have joined or left their sites, which isn't counted, whether the host or a guest holds the further holes. It would lie under the less positive charges for a Fermi level below 0.82 eV. The state that is given lies 0.54 eV above it.", "Cl_O(+5) has a state in which atoms of the host have joined or left their sites, which isn't counted, whether the host or a guest holds the further holes. It would lie under the less positive charges for a Fermi level below 0.39 eV.", "In HSE06 the host traps a hole by itself, 0.17 eV from the band's edge, so a further one that a defect holds no more than 0.05 eV deeper isn't counted."]}, "run_times": ["search of many r²SCAN relaxations, four at a time, in the small cell, 19 runs (72 atoms): 713 to 1,993 s each on 16 vCPUs (AMD EPYC).", "r²SCAN relaxation, in the main cell, 112 runs: 39 to 590 s each on 8 vCPUs (AMD EPYC, Intel Xeon).", "HSE06 band edges, in the primitive cell (12 atoms): 15 s on 32 vCPUs (AMD EPYC).", "r²SCAN band edges, in the primitive cell, 2 runs (12 atoms): 4 to 33 s each on 32 vCPUs (AMD EPYC).", "HSE06 relaxation, in the main cell, 44 runs: 6 to 30 s each on one H100.", "HSE06 relaxation, in the main cell, which ended unfinished: 17 s on one H100.", "r²SCAN relaxation, in the large cell, 8 runs: 4 to 11 s each on one H100.", "PBE0 relaxation, in the main cell, 8 runs: 6 to 12 s each on one H100.", "PBE0 band edges, in the primitive cell (12 atoms): 13 s on 32 vCPUs (AMD EPYC)."]}